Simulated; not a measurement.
{"formula": "CsAgAl2Br8", "space_group": "P-3", "property": "spin–orbit splittings at the band edges", "method": {"name": "r²SCAN with spin–orbit coupling", "program": "dft", "known_error": "In our tests on 11 semiconductors with no atom heavier than tellurium, r²SCAN's split-off energies were typically 5% under the measured ones (in Carrier and Wei, arXiv:cond-mat/0403409), while its gaps are usually too narrow, and its spin splittings have had only one test against measurement (Sakano et al., arXiv:1205.3005)."}, "notes": ["The bands, and so the gap, were made self-consistent with spin–orbit coupling, with no atom moved.", "The crystal has an inversion, which with time reversal keeps every level twofold, so no band's spins are split.", "The remaining notes are on the crystal's structure and ground state.", "r²SCAN+rVV10 puts Cu's and Ag's filled d levels too high, so such a compound's gap is typically 1 to 2 eV too narrow, and can close."], "structure": {"cell": {"a": 6.715, "c": 9.66}, "sites": [["Cs", "1a", 0, 0, 0], ["Ag", "1b", 0, 0, 0.5], ["Al", "2d", "1/3", "2/3", 0.2511], ["Br", "2d", "1/3", "2/3", 0.0123], ["Br", "6g", 0.0009, 0.3427, 0.3245]], "relaxed_in": "r²SCAN+rVV10", "starting_structure": "a calculated one from the Alexandria database"}, "values": {"r²SCAN_gap_without_the_coupling_eV": 3.74, "r²SCAN_gap_with_the_coupling_eV": 3.72, "valence_top_at": "M", "conduction_bottom_at": "Γ", "valence_spin_splitting_meV": 0, "valence_spin_splitting_coefficient_α_eV_Å": 0, "conduction_spin_splitting_meV": 0, "conduction_spin_splitting_coefficient_α_eV_Å": 0}, "ground_state": {"method": "r²SCAN+rVV10", "program": "dft", "energy_above_hull_meV_per_atom": 0, "magnetic_order": "none"}, "notes_on_the_results": {"notes": ["Without the coupling, neither edge is a threefold level that lies clear of the other bands, so no split-off energy is given."]}, "run_times": {"this_property": ["r²SCAN single point, 2 runs (12 atoms): 5 s (24 k-points) and 9 s (150 k-points) on 4 vCPUs (AMD EPYC).", "r²SCAN single point with band energies, 2 runs (12 atoms, 24 k-points): 8 s (bands at 10 k-points) and 13 s (bands at 31 k-points) on 4 vCPUs (Intel Xeon).", "r²SCAN+SOC single point with band energies (12 atoms, 24 k-points, with a search for the band edges over many further k-points): 11 s on 16 vCPUs (AMD EPYC).", "Together these used 5.3 vCPU-minutes."]}}